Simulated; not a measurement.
{"series": "The resistivity of foreign atoms on the Lu site of LuSi", "what_changes": "the foreign element", "about": "These values are gathered from the members' own records, and the series may have further members that aren't given here. A pair of members is compared in the methods that have both. The methods disagree on it if two put it in opposite orders, each by more than any stated margin, and it's otherwise too close to tell if one is within that margin. Signs are counted likewise. A percentage is null where the mean size is within the margin. Agreement between methods doesn't show that they're right.", "quantities": [{"quantity": "the added resistivity in the dilute limit, in µΩ·cm per at.%, as a mean over directions", "methods_and_checks": ["The cold residual resistivity of a lone relaxed defect, by plane-wave PAW DFT, with no spin–orbit coupling. This method passed its lab check on elemental metals. The main method differed from the measured residual resistivities of 67 solutes and vacancies, in 12 elemental metals, by 30% on average, where our limit for passing is 35%. The 6 vacancies were off by a factor of 1.6 on average (5 too high), and the 12 solutes in cobalt by a factor of 1.6 on average (11 too low). The worst was a magnetic solute, too low by a factor of 4.9 in r²SCAN, but within a quarter in three other functionals. The main method differed from 6 less certain values, among them Ru's only two, by a factor of 2.3 on average. We found no measurement for Rh, Ir or a compound."], "members": [{"member": "C in a hole 2.1 Å from a vacancy on the Lu site", "note": "In r²SCAN it lies 0.5 eV above two separate defects, C between the sites and a vacancy on the Lu site, so it's probably only metastable against parting into those.", "r²SCAN": 79.0, "PBEsol": 76.2, "RPBE": 76.4, "LAK": 77.5}, {"member": "N in a hole 2.1 Å from a vacancy on the Lu site", "note": "In r²SCAN it lies 0.3 eV above two separate defects, N between the sites and a vacancy on the Lu site, so it's probably only metastable against parting into those.", "r²SCAN": 66.2, "PBEsol": 64.0, "RPBE": 64.2, "LAK": 65.3}, {"member": "O beside a vacancy on the Lu site", "note": "In r²SCAN it lies 0.3 eV above two separate defects, O between the sites and a vacancy on the Lu site, so it's probably only metastable against parting into those.", "r²SCAN": 68.3, "PBEsol": 66.3, "RPBE": 65.5, "LAK": 66.3}, {"member": "Cl bound to a vacancy on the Lu site", "r²SCAN": 72.3, "PBEsol": 68.7, "RPBE": 69.1, "LAK": 70.8}], "agreement": {"margin": 0.1, "all methods": {"on_each_member's_sign": {"agree": 4, "disagree": 0}, "on_each_pair's_order": {"agree": 6, "disagree": 0}}, "PBEsol against r²SCAN": {"on_each_member's_sign": {"agree": 4, "disagree": 0}, "on_each_pair's_order": {"agree": 6, "disagree": 0}, "mean_difference": -2.65, "mean_absolute_difference_as_percent_of_the_mean_size": 3.7, "mean_absolute_difference_in_changes_between_members_as_percent_of_their_mean_size": 12.7}, "RPBE against r²SCAN": {"on_each_member's_sign": {"agree": 4, "disagree": 0}, "on_each_pair's_order": {"agree": 6, "disagree": 0}, "mean_difference": -2.65, "mean_absolute_difference_as_percent_of_the_mean_size": 3.7, "mean_absolute_difference_in_changes_between_members_as_percent_of_their_mean_size": 9.0}, "LAK against r²SCAN": {"on_each_member's_sign": {"agree": 4, "disagree": 0}, "on_each_pair's_order": {"agree": 6, "disagree": 0}, "mean_difference": -1.48, "mean_absolute_difference_as_percent_of_the_mean_size": 2.1, "mean_absolute_difference_in_changes_between_members_as_percent_of_their_mean_size": 7.8}}}]}